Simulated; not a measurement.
{"material": "amorphous Hf₄₇La₂₉Ta₁₅Si₉ oxide", "family": "amorphous high-κ oxides", "design": {"base": "Hf", "second": "Si", "second_percent": 9, "third": "Ta", "third_percent": 15, "fourth": "La", "fourth_percent": 29, "nitrogen": 0}, "nominal_atomic_percent": {"Hf": 16.04, "La": 9.9, "O": 65.87, "Si": 3.07, "Ta": 5.12}, "method": "The learned potential PET-MAD-S 1.6 cooled 6 melts of about 100 atoms (starting temperature 4300 to 4500 K) at 94 to 98 K/ps, with its pressure corrected to DFT's, to 45% of their starting temperature, and then to 300 K in a few ps. r²SCAN+rVV10 then relaxed each glass's atoms and volume at 0 K. Springs kept the hot anions from pairing. So fast a quench leaves more disorder than a real glass has, and the composition may really crystallise or unmix. VASP then calculated the cells in r²SCAN+rVV10 at one k-point, without spin. A cell counts as relaxed if no force is over 0.15 eV/Å. A learned potential proposes how the ions follow a strain or a field, and directions in which it slides are pinned. That can leave one cell's modulus a fifth too high. The moduli are Voigt's averages, an upper bound. Neighbours are counted within 1.32 times the cation's usual distance to its three nearest anions, and their means are over the cations. The mean bond length averages each kind of bond's median. The formation energy is from the elements' crystals and molecules, whose runs had their own cutoff and k-meshes, with no correction. The electrons' responses are plain r²SCAN's. The spectrum is of independent electrons on a finer mesh, with the empty bands raised by HSE06's shift. Tauc's line is fitted where α is 30,000 to 200,000 per cm, and no gap is given where it ends well below the cells' lowest transitions. The index is at 633 nm, from ε∞ in a finite field, with that spectrum's dispersion.", "check_against_measurements": {"summary": "Against measurements on dense films and bulk glasses of oxides and oxynitrides, this method's mean error, and its root-mean-square error in a change, were: density 1% low and 5% (45 cases); Young's modulus 18% low and 21% (29 cases); index 1% high and 3% (34 cases); dielectric constant κ 3% low and 37% (76 cases); Tauc gap 13% low and 23% (31 cases, and 1 with no value). Over amorphous materials of all sorts, they were 1% high and 2% for 50 bond lengths, and 1% high and 13% for 53 coordination numbers. No formation energy or thermal conductivity was compared.", "properties": {"density": {"bar": "met", "least_change_taken_as_resolved": "12%"}, "Young's modulus": {"bar": "missed, with an error in a change of 21% (23% among films), against a bar of 11% and 64% for predicting no change", "least_change_taken_as_resolved": "26%"}, "refractive index": {"bar": "missed, with an error in a change of 4.1% among films, against a bar of 3.5% and 19% for predicting no change", "least_change_taken_as_resolved": "7%"}, "dielectric constant κ": {"bar": "missed, with an error in a change of 37% (45% among films), against a bar of 15% and 90% for predicting no change", "least_change_taken_as_resolved": "57%"}, "Tauc gap": {"bar": "missed, with an error in a change of 23%, against a bar of 9% and 39% for predicting no change", "least_change_taken_as_resolved": "26%"}, "mean bond length": {"bar": "missed, with an error in a change of 2.7% among films, against a bar of 2% and 22% for predicting no change", "least_change_taken_as_resolved": "4%"}, "mean coordination number": {"bar": "missed, with an error in a change of 13% (15% among films), against a bar of 10% and 69% for predicting no change", "least_change_taken_as_resolved": "17%"}}}, "density_g_per_cm3": {"mean": 7.456, "standard_error": 0.031, "cells": 6}, "youngs_modulus_gpa": {"mean": 98.964, "standard_error": 5.027, "cells": 6}, "refractive_index": {"mean": 2.005, "standard_error": 0.006, "cells": 4}, "static_dielectric_constant": {"mean": 18.008, "standard_error": 0.487, "cells": 4}, "tauc_gap_ev": {"mean": 5.347, "standard_error": 0.038, "cells": 4}, "mean_coordination": {"mean": 6.118, "standard_error": 0.014, "cells": 6}, "mean_bond_length_angstrom": {"mean": 2.181, "standard_error": 0.009, "cells": 6}, "formation_energy_ev_per_atom": {"mean": -3.578, "standard_error": 0.006, "cells": 6}, "reuss_lower_bound_on_youngs_modulus_gpa": 79.274, "neighbours": {"Hf": {"O": {"number": 6.062, "median_distance_angstrom": 2.086}}, "La": {"O": {"number": 7.119, "median_distance_angstrom": 2.498}}, "O": {"Hf": {"number": 1.477, "median_distance_angstrom": 2.086}, "La": {"number": 1.066, "median_distance_angstrom": 2.498}, "Si": {"number": 0.183, "median_distance_angstrom": 1.633}, "Ta": {"number": 0.442, "median_distance_angstrom": 1.964}}, "Si": {"O": {"number": 4.0, "median_distance_angstrom": 1.633}}, "Ta": {"O": {"number": 5.613, "median_distance_angstrom": 1.964}}}, "spectrum": {"note": "Near and below the gap it includes the defect states that so fast a quench leaves.", "photon_energy_ev": [4.3, 4.8, 5.3, 5.8, 6.3, 6.8, 7.3, 7.8, 8.3], "epsilon_2": [0.0, 0.0, 0.033, 0.31, 1.288, 2.687, 3.887, 4.418, 4.613]}, "notes_on_the_results": {"remarks": ["HSE06's highest filled and lowest empty levels at Γ, which may be a defect's, lie 5.11, 4.98, 5.29, 5.03 eV apart in the cells. It puts the six levels on each side of the gap 1.10 eV further apart, on average, than r²SCAN does.", "Tauc's line is fitted to the cells' mean r²SCAN spectrum of independent electrons, raised by that much, where α is 30,000 to 200,000 cm⁻¹. α first reaches 10,000 cm⁻¹ at 5.45 eV and 100,000 cm⁻¹ at 6.10 eV.", "The cells' own indices are 2.010, 1.992, 2.000, 2.018, and those cells' mean density is 7.455 g/cm³."]}, "run_times": ["melt and quench on the learned potential PET-MAD-S 1.6 (with VASP's single points, to correct its pressure), 6 runs (97 to 103 atoms): 11,035 to 12,779 s each on 4 vCPUs (AMD EPYC).", "r²SCAN+rVV10 relaxation in VASP, 6 runs (97 to 103 atoms): 516 to 8,503 s each on 16 vCPUs (AMD EPYC).", "r²SCAN response to a field in VASP, 4 runs (97 to 102 atoms): 1,934 to 3,884 s each on 16 vCPUs (AMD EPYC).", "r²SCAN+rVV10 force constants in VASP, 4 runs (97 to 102 atoms): 859 to 2,258 s each on 16 vCPUs (AMD EPYC).", "r²SCAN+rVV10 elastic constants in VASP, 6 runs (97 to 103 atoms): 1,133 to 2,687 s each on 16 vCPUs (AMD EPYC, Intel Xeon).", "HSE06 levels in VASP, 4 runs (97 to 102 atoms): 313 to 441 s each on 16 vCPUs (AMD EPYC, Intel Xeon).", "r²SCAN optical spectrum in VASP, 4 runs (97 to 102 atoms): 822 to 1,637 s each on 16 vCPUs (AMD EPYC)."]}